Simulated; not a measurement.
{"formula": "LaCo2Cu", "space_group": "Pmmn", "property": "electric field gradients and quadrupole couplings", "method": {"name": "r²SCAN", "program": "dft", "known_error": "In our tests on 74 crystals, none a known magnet or with a U, 83 quadrupole couplings lay typically 10% from the measured ones, but small ones can be far off, and in four salts with nearly degenerate d orbitals Fe's Mössbauer splittings were mostly 1.6 to 3 times too large."}, "notes": ["The gradients are for atoms at rest. Vzz is the tensor's principal value of largest size. A coupling is the size of eQVzz/h, for the isotope's tabulated quadrupole moment Q (Stone, IAEA, INDC(NDS)-0833, 2021).", "The gradients are those of the magnetic state, whose order, uneven filling of the orbitals or slight distortion can give a site a gradient or an asymmetry that the structure's symmetry forbids. Where it makes a site's atoms differ, the largest is given. An NQR line leaves out the hyperfine field of that order, which would split it.", "The remaining notes are on the crystal's structure and ground state.", "r²SCAN puts the magnetic metals Cr, Fe and Co too low in energy beside many of their compounds, so one that has been made can seem unstable, most of all where that element is among its competing phases.", "r²SCAN can give a metal moments that are too large, or that the real one lacks, and can choose the wrong order."], "caution": "Some of these results are doubtful; see the notes after them.", "values": {"sites": {"La": {"Vzz_1e21_V_per_m2": -11.6, "asymmetry": 0.34, "isotope": "139La", "quadrupole_coupling_size_MHz": 57.9, "highest_NQR_line_MHz": 12.3}, "Co": {"Vzz_1e21_V_per_m2": 6.04, "asymmetry": 0.21, "isotope": "59Co", "quadrupole_coupling_size_MHz": 61.4, "highest_NQR_line_MHz": 13.1}, "Cu": {"Vzz_1e21_V_per_m2": 5.2, "asymmetry": 0.42, "Vzz_axis": "along c", "isotope": "63Cu", "quadrupole_coupling_size_MHz": 27.7, "highest_NQR_line_MHz": 14.2}}}, "structure": {"origin_choice": 2, "cell": {"a": 4.123, "b": 6.532, "c": 5.401}, "sites": [["La", "2a", 0.25, 0.25, 0.1108], ["Co", "4e", 0.25, 0.0689, 0.5726], ["Cu", "2b", 0.25, 0.75, 0.3421]], "relaxed_in": "r²SCAN", "starting_structure": "a calculated one from the Alexandria database"}, "ground_state": {"method": "r²SCAN", "program": "dft", "energy_above_hull_meV_per_atom": 121, "magnetic_order": "antiferromagnetic"}, "notes_on_the_results": {"notes": ["By Löwdin's projections, Cu's d orbitals hold 9.69 electrons, and dxy + dx²−y² − (dxz + dyz)/2 − dz² is −0.04, with z along the axis of Vzz. These counts move charge from anions to cations, so they compare only between sites with like neighbours, and to about 0.03 electron. A positive imbalance makes Vzz more positive, but uneven p orbitals, which aren't counted, often outweigh it.", "At La and Co, a coarser mesh of k-points may change the gradient by up to a quarter, or by 0.04 × 10²¹ V/m² where it is small."]}, "run_times": {"this_property": ["r²SCAN single point with electric field gradients, 2 runs (16 atoms, spin-polarised): 1.8 min (288 k-points) and 2.5 min (616 k-points) on 16 vCPUs (Intel Xeon).", "r²SCAN single point (16 atoms, 288 k-points, spin-polarised): 74 s on 16 vCPUs (Intel Xeon).", "Together these used 89 vCPU-minutes."]}}